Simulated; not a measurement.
{"formula": "Au3Zn2", "space_group": "Fdd2", "property": "Mössbauer parameters", "of": {"nucleus": "197Au"}, "method": {"name": "r²SCAN", "program": "dft", "known_error": "Those of linear gold(I) were 11 to 38% too small, and those of square-planar gold(III) up to 1.9 mm/s off, most of all where the measured one is near zero."}, "notes": ["Spin–orbit coupling is left out, which can move the gradients at and beside Au. In our tests it moved some heavy elements' by next to nothing, and Bi's in Bi₂Se₃ by over half."], "values": {"sites": {"Au1": {"isomer_shift_mm_per_s": null, "quadrupole_splitting_mm_per_s": 1.38, "Vzz_1e21_V_per_m2": 12.4, "asymmetry": 0.58, "Vzz_axis": "at 50° to its shortest bond (to Zn)"}, "Au2": {"isomer_shift_mm_per_s": null, "quadrupole_splitting_mm_per_s": -1.5, "Vzz_1e21_V_per_m2": -12.9, "asymmetry": 0.76, "Vzz_axis": "at 58° to its shortest bond (to Zn)"}}}, "structure": {"cell": {"a": 9.549, "b": 13.266, "c": 5.095}, "sites": [["Au", "8a", 0, 0, 0], ["Au", "16b", 0.0491, 0.104, 0.4896], ["Zn", "16b", 0.0307, 0.201, 0.9484]], "relaxed_in": "r²SCAN", "starting_structure": "a calculated one from the Alexandria database"}, "ground_state": {"method": "r²SCAN", "program": "dft", "energy_above_hull_meV_per_atom": 5, "magnetic_order": "none"}, "notes_on_the_results": {"notes": ["The parameters are for atoms at rest. Velocities are for the γ ray of 77.3 keV. The splitting has the sign of eQVzz, for the ground level's tabulated quadrupole moment Q of +547 mb (Stone, IAEA, INDC(NDS)-0833, 2021). A site's number counts its element's sites in the structure's order.", "At Au1 the isomer shift comes out as +1.14 mm/s.", "At Au2 the isomer shift comes out as +0.90 mm/s.", "By Löwdin's projections in the DFT code, Au1's d orbitals hold 9.78 electrons, and dxy + dx²−y² − (dxz + dyz)/2 − dz² is −0.01, with z along the axis of Vzz; Au2's d orbitals hold 9.77 electrons, and dxy + dx²−y² − (dxz + dyz)/2 − dz² is +0.01, with z along the axis of Vzz. These counts move charge from anions to cations, so they compare only between sites with like neighbours, and to about 0.03 electron. A positive imbalance makes Vzz more positive, but uneven p orbitals, which aren't counted, often outweigh it.", "The isomer shift is against a source in Pt, from the density at the nucleus by a straight line that is fitted to the measured shifts of 12 sites. It misses those by nearly a fifth of their range, so the shift isn't given as a value."]}, "run_times": {"this_property": ["r²SCAN single point with electric field gradients (10 atoms, 2,916 k-points): 31 s on 16 vCPUs (Intel Xeon).", "r²SCAN single point with electric field gradients on a coarser k-mesh as a check (10 atoms, 1,280 k-points): 1.8 min on 4 vCPUs (Intel Xeon).", "r²SCAN single point (10 atoms, 648 k-points): 83 s on 4 vCPUs (AMD EPYC).", "Together these used 21 vCPU-minutes."]}}